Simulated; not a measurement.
{"formula": "Ca3Sb2", "space_group": "P-3m1", "property": "lattice thermal conductivity", "of": {"temperature_K": 600}, "method": {"name": "the phonons' Boltzmann equation with three-phonon, four-phonon and isotope scattering, and wave-like tunnelling between branches, on forces from r²SCAN+rVV10", "program": "The DFT code, phono3py 4.13 and FourPhonon 1.3, with our own scripts for the force constants", "known_error": "In our tests near 300 K, some in PBEsol, crystals that were too anharmonic for this method or had imaginary modes came out at 0.3 to 4 times the measured value."}, "notes": ["An element's sites are numbered in the order in which the structure lists them.", "Wavevectors q are in the reciprocal axes of the conventional cell.", "The values leave out spin–orbit coupling.", "The remaining notes are on the crystal's structure and ground state.", "Without spin–orbit coupling, a narrow gap in r²SCAN+rVV10 of a compound of Sb, Te, Hg or Tl can be too wide as well as too narrow."], "caution": "Some of these results are doubtful; see the notes after them.", "values": {"conductivity_W_per_m_K": null}, "structure": {"cell": {"a": 5.123, "c": 7.342}, "sites": [["Ca", "1a", 0, 0, 0], ["Ca", "2d", "1/3", "2/3", 0.337], ["Sb", "2d", "1/3", "2/3", 0.7779]], "relaxed_in": "r²SCAN+rVV10", "starting_structure": "a guess, made by putting other elements into another crystal's structure, and relaxing or resizing it with learned potentials"}, "ground_state": {"method": "r²SCAN+rVV10", "program": "dft", "energy_above_hull_meV_per_atom": 31, "magnetic_order": "none"}, "notes_on_the_results": {"notes": ["The conductivity isn't settled, since at 600 K the calculated widths of its phonons are on average 8.1% of their frequencies, and we trust this perturbation theory only up to 8%. The fitted force constants give no imaginary phonon.", "The solution itself came to 1.05 W/(m K), as a mean over directions. That and the figures below may be far off, and count as no values. In our tests, crystals that were too anharmonic mostly came out at 0.4 to 0.9 times their measured conductivities, but CuI at 4 times. The force constants were fitted to the forces in 114 randomly displaced supercells, with Born charges found by perturbation theory with r²SCAN.", "By direction, the solution came to 0.95 W/(m K) in the plane of a and b, and 1.25 along c.", "The heat capacity is 1.23 MJ/(m³ K). In displacements as large as classical thermal motion's, the cubic forces are 27% of the harmonic ones. The strongest bonds set that figure, which says little of a loosely held atom. Over all the modes, most of which carry little heat, the phonons' widths are on average 8.1% of their frequencies. Four-phonon collisions make 18% of the scattering of those that carry the heat.", "Half of the heat is carried by phonons below 36 cm⁻¹, and nine tenths below 90, in a spectrum that reaches 234. Half is carried by free paths of over 9.0 nm, in modes that hold 0.98% of the heat capacity. Half is carried by phonons that are faster than 2.6 km/s, and half by those that live longer than 3.4 ps. These medians follow whichever modes still carry the heat, so more scattering can raise them.", "By frequency, in steps of 20 cm⁻¹ from zero, the shares of the heat are 19, 35, 21, 11, 5, 2 and 1%, with 5% above 140. By branch, counted from the lowest at each wavevector, the first 6 carry 22, 35, 27, 3, 4 and 3%, and the other 9 together 6%.", "These are the 8 modes with the largest shares of the heat on this mesh of 2,475 wavevectors, each with its number of equivalent wavevectors, its frequency, speed and lifetime, and their joint share: branch 3 at q = (1/15, 0, 0), ×6, 21 cm⁻¹, 4.2 km/s, 27 ps, 6.0%; branch 2 at q = (1/15, 0, 1/11), ×6, 17 cm⁻¹, 2.7 km/s, 75 ps, 5.6%; branch 3 at q = (0, 1/15, 1/11), ×6, 29 cm⁻¹, 4.4 km/s, 19 ps, 3.8%; branch 2 at q = (1/15, 0, 0), ×6, 13 cm⁻¹, 2.7 km/s, 39 ps, 3.6%; branch 1 at q = (1/15, 0, 0), ×6, 11 cm⁻¹, 2.2 km/s, 28 ps, 1.7%; branch 3 at q = (1/15, 0, 1/11), ×6, 27 cm⁻¹, 4.0 km/s, 8.7 ps, 1.5%; branch 1 at q = (2/15, 0, 1/11), ×6, 24 cm⁻¹, 3.1 km/s, 19 ps, 1.4%; branch 2 at q = (1/15, 0, 2/11), ×6, 27 cm⁻¹, 2.7 km/s, 25 ps, 1.4%. The modes nearest Γ also stand for the longer waves that the mesh misses, so their shares, and those of the lowest frequencies, depend on the mesh. The four-phonon rates are sampled at random, so the lifetime and share of a mode that is scattered mostly that way can be far off.", "It would be 22% higher without four-phonon scattering, the same with one isotope of each element, and the same by relaxation times. Tunnelling between modes gives 14% of it, or 0.14 W/(m K), which is left out of the shares of the heat above. Our own correction for the longest sound waves, which phono3py's mesh samples poorly, gives 10% of the conductivity. In grains of 100 nm, whose walls scatter every phonon, it is 0.85 W/(m K), or 81% as much. That includes 0.15 W/(m K) of tunnelling, which was calculated again with the walls' scattering added to the modes' widths. Of the heat in those grains, tunnelling aside, half is carried below 44 cm⁻¹ and nine tenths below 100, and the lowest three branches carry 80%. With tunnelling, the conductivity within such a grain is 0.75 W/(m K) along a, 0.75 along b and 1.03 along c. Tunnelling isn't calculated again for the mean values without four-phonon scattering and with one isotope of each element, but is held at 0.14 W/(m K).", "By the fitted force constants, the lowest optical mode at Γ is 79 cm⁻¹, moving the atoms mostly perpendicular to c, with 83% of its kinetic energy on Sb and 17% on Ca (17% on Ca2); and the lowest mode of the waves that double the cell, at L, is 26 cm⁻¹, with 62% of its kinetic energy on Sb and 38% on Ca (27% on Ca2 and 10% on Ca1). Under 40 cm⁻¹ the fit can be off by tens of cm⁻¹, and can hide a weak instability. A mode can be low because its atoms are heavy, so these shares needn't show which atom is held most loosely.", "At 600 K its phonons are strongly damped. Heat then also shifts their frequencies, which is left out, and can change the value by a third or more.", "A separate calculation of its harmonic spectrum, by frozen waves, found no imaginary mode at its own wavevectors.", "The remaining notes are on the crystal's structure and ground state.", "Another structure of this formula, one built by analogy with a form of Ca₂CdSb₂, in space group Pnma, lies 28 meV per atom below the crystal."]}, "run_times": {"this_property": ["Drawing of randomly displaced supercells: 1 s on 4 vCPUs (Intel Xeon).", "r²SCAN+rVV10 single point, 60 runs: from 6 s to 36 s (both of those: 30 atoms, 2×2×2 k-mesh) on 16 vCPUs, summing to 13 min.", "r²SCAN+rVV10 single point, 58 runs: from 12 s (20 atoms, 2×2×2 k-mesh) to 32 s (25 atoms, 8 k-points) on 4 vCPUs, summing to 19 min.", "r²SCAN DFPT permittivity and Born charges with their ground state (5 atoms, 108 k-points, 240-point k-mesh for the density and further k-points of its own for the field's response): 46 s on 4 vCPUs (Intel Xeon).", "phono3py and FourPhonon, phonon Boltzmann transport with three-phonon scattering and randomly sampled four-phonon processes, after a fit of force constants to given forces (5 atoms, 2,475 three-phonon q-points): 2.4 min on 16 vCPUs (Intel Xeon).", "Together these used 5.4 vCPU-hours."]}}